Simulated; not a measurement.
{"formula": "La3Au2In", "space_group": "P4/mmm", "property": "orbital make-up of the electronic states", "method": {"name": "r²SCAN, with Löwdin's projections of the states", "program": "our DFT code", "known_error": "In our tests on 61 crystals, our DFT code and VASP agreed within 0.05 eV on a centre and 1 point on a share nine times in ten, but another choice of orbitals often changes a share by 10 to 60% of itself, and typically moves a centre by 0.1 eV, or by 0.3 for an early metal's d and 0.7 for a metal's p."}, "notes": ["Our DFT code projects the states on free atoms' orbitals, made orthogonal by Löwdin's method, and our own script averages over energy, so counts and shares are approximate.", "A shell's centre is the mean energy of the middle 80% of its filled states, over all its element's atoms, and its marks are the means around their 10% and 90% points. Its count includes its share of the bonds, so a formally empty shell has one too.", "Energies are from the Fermi level, and states are counted down to −12 eV, or −17 for La 5d, In 5s and In 5p. A shell may have gaps between its marks, so its centre is a mean and needn't be a level. Weight in a distant band can pull a mark far out, and the centre too.", "Densities of states are of both spins, and are converged to about 5%, except beside narrow peaks and in dips. Those at the Fermi level are averaged over about 0.1 eV, so beside a steep edge they take in its tail.", "The rest of the states lies in shells that aren't named, such as most elements' outer s, or in no orbital, as between the atoms. Most metals' empty p shells aren't projected on, so their neighbours' counts and shares take in part of that weight.", "The d shell of La is wide enough to take in part of the neighbours' states, so its weight in the filled states and at the Fermi level can be too high.", "The f shell of La is empty in the free atom, so its count is mixed in from other states, and its weight in the filled states and at the Fermi level depends much on the projection.", "These states are calculated without spin–orbit coupling, which would split Au 5d and In 5p."], "values": {"filled_shells": {"La 5d": {"electrons_per_atom": 2.2, "centre_eV": -2.21, "lower_mark_eV": -5.3, "upper_mark_eV": -0.2}, "La 4f": {"electrons_per_atom": 0.2, "centre_eV": -1.74, "lower_mark_eV": -5.0, "upper_mark_eV": -0.1}, "Au 5d": {"electrons_per_atom": 9.6, "centre_eV": -4.88, "lower_mark_eV": -5.3, "upper_mark_eV": -4.2}, "In 5s": {"electrons_per_atom": 1.2, "centre_eV": -5.28, "lower_mark_eV": -6.4, "upper_mark_eV": -3.4}, "In 5p": {"electrons_per_atom": 2.0, "centre_eV": -1.42, "lower_mark_eV": -3.9, "upper_mark_eV": -0.4}}, "states_at_the_fermi_level_per_eV_per_atom": 0.78, "mean_states_per_eV_per_atom_in_ranges_from_the_fermi_level": {"−1.5 to 0 eV": 0.7, "−0.3 to 0 eV": 0.73, "0 to 0.3 eV": 0.89, "0 to 1.5 eV": 1.37}, "shares_at_the_fermi_level_percent": {"La 5d": 65, "In 5p": 8, "La 4f": 8, "Au 5d": 4, "In 5s": 1, "the rest": 15}, "states_at_the_fermi_level_per_eV_per_atom_of_its_element": {"La 5d": 1.01, "La 4f": 0.12, "Au 5d": 0.083, "In 5s": 0.046, "In 5p": 0.37}}, "structure": {"cell": {"a": 3.783, "c": 11.804}, "sites": [["La", "1a", 0, 0, 0], ["La", "2g", 0, 0, 0.3175], ["Au", "2h", 0.5, 0.5, 0.159], ["In", "1d", 0.5, 0.5, 0.5]], "relaxed_in": "r²SCAN", "starting_structure": "a calculated one from the Alexandria database"}, "ground_state": {"method": "r²SCAN", "program": "our DFT code", "energy_above_hull_meV_per_atom": 50, "magnetic_order": "none"}, "notes_on_the_results": {"notes": ["Within 1.5 eV of the Fermi level the density of states, per eV and atom and averaged over about 0.1 eV, is highest (3.22) at the upper end of that range. Within 1.5 eV of the Fermi level it is lowest (0.46) at the lower end of that range."]}, "run_times": {"this_property": ["Our DFT code, r²SCAN single point with density of states (6 atoms, 243 k-points, 1,734-point k-mesh for the density of states): 37 s on 4 vCPUs (AMD EPYC)."]}}